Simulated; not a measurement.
{"formula": "Rb2KHg2F7", "space_group": "I4/mmm", "property": "relaxed structure and formation energy", "method": {"name": "r²SCAN", "program": "dft", "known_error": "On oxides and halides in our tests, it missed measured formation enthalpies by 0.07 eV per atom and volumes by 1% on average. Its competing phases and elements may have used any of our builds. Put on one zero, their energies agreed within 0.13 meV per atom in nine of ten, but about one magnetic run in fifty ended in another state."}, "notes": ["A learned potential took the relaxation's first steps, and DFT finished it. No distortion of lower symmetry was looked for, except any that an order of spins or orbitals brings, so the crystal may be unstable against one.", "The values with spin–orbit coupling rest on a further run, with no atom moved. All the others leave it out.", "The hull is built from a list of measured and predicted phases of these elements, in the same method. Most of those were relaxed by a learned potential and then loosely by DFT, which in a few left the potential's cell as it was.", "A label such as F1 counts that element's sites, in the structure's order.", "The formation energy is relative to bcc Rb, bcc K, solid Hg and F₂ molecules.", "Our list of phases has no other structure of this formula, so none was compared.", "The gap of a halide in r²SCAN is typically 25 to 35% too narrow, by our tests.", "With spin–orbit coupling a gap in r²SCAN is usually too narrow, so it needn't be nearer the real one than the gap without."], "values": {"formation_energy_eV_per_atom": -2.275, "energy_above_hull_meV_per_atom": 28, "cohesive_energy_eV_per_atom": 3.06, "band_gap_eV": 1.81, "gap_is_direct": false, "least_direct_gap_eV": 3.39, "density_g_per_cm3": 5.29, "volume_Å3_per_atom": 19.48, "magnetic_order": "none", "formation_energy_with_spin_orbit_eV_per_atom": -2.266, "band_gap_with_spin_orbit_eV": 1.69, "least_direct_gap_with_spin_orbit_eV": 3.27, "dimensions_of_bonding": 3, "is_polar": false, "nearest_neighbours_Å": {"Hg–F": 2.24, "Rb–F": 2.7, "K–F": 3.11}, "neighbours": {"Rb": "9 F (1 at 2.70, 4 at 3.01 and 4 at 3.25 Å)", "K": "12 F (8 at 3.11 and 4 at 3.22 Å) [KF₁₂ cuboctahedron]", "Hg": "6 F (1 at 2.24, 1 at 2.25 and 4 at 2.28 Å) [HgF₆ octahedron, angles 87 to 93°]", "F1": "2 Hg at 2.25 Å (180° apart) and 4 K at 3.22 Å", "F2": "1 Hg at 2.24 Å and 5 Rb (1 at 2.70 and 4 at 3.25 Å)", "F3": "2 Hg at 2.28 Å (173° apart), 2 Rb at 3.01 Å and 2 K at 3.11 Å"}, "shortest_distances_of_other_pairs_Å": {"Rb–Hg": 3.7, "K–Hg": 3.93}, "lowest_mixture_of_other_formulas": [{"formula": "RbHgF3", "space_group": "Pnma", "share_of_atoms": 0.556, "formation_energy_eV_per_atom": -2.174, "structure_is_by_analogy": true}, {"formula": "K2HgF4", "space_group": "Pbam", "share_of_atoms": 0.292, "formation_energy_eV_per_atom": -2.409, "structure_is_by_analogy": true}, {"formula": "Rb4HgF6", "space_group": "R-3c", "share_of_atoms": 0.153, "formation_energy_eV_per_atom": -2.569, "structure_is_from": "Alexandria"}], "energy_above_that_mixture_meV_per_atom": 28}, "structure": {"cell": {"a": 4.555, "c": 22.527}, "sites": [["Rb", "4e", 0, 0, 0.1809], ["K", "2a", 0, 0, 0], ["Hg", "4e", 0, 0, 0.4001], ["F", "2b", 0, 0, 0.5], ["F", "4e", 0, 0, 0.3009], ["F", "8g", 0, 0.5, 0.0939]], "relaxed_in": "r²SCAN", "before_relaxation": {"source": "a calculated one from the Alexandria database", "space_group": "I4/mmm", "cell": {"a": 4.646, "c": 22.908}, "sites": [["Rb", "4e", 0, 0, 0.1819], ["K", "2a", 0, 0, 0], ["Hg", "4e", 0, 0, 0.4], ["F", "2b", 0, 0, 0.5], ["F", "4e", 0, 0, 0.3008], ["F", "8g", 0, 0.5, 0.0951]]}}, "notes_on_the_results": {"notes": ["Through its 6 F, Hg shares corners with 5 Hg (Hg–F–Hg 173 to 180°). That count leaves out Rb and K.", "The RbHgF₃ in the mixture lies 11 meV per atom below a measured form, which is in space group Pm-3m (COD 1527534).", "No moments survive from a start with parallel spins.", "The band gap is indirect, from the zone-boundary point k = (0.5, 0.5, 0) to Γ. The least direct gap lies at a point near k = (0.22, 0, 0). Here k is in the reciprocal axes of the conventional cell."]}, "run_times": {"relaxation_and_ground_state": ["The learned potential PET-MAD, first guess at the structure, which DFT may not use (12 atoms): 13 s on 4 vCPUs (AMD EPYC).", "r²SCAN single point, 3 runs (12 atoms): from 6 s (25 k-points) to 13 s (243 k-points) on 4 vCPUs, summing to 31 s.", "r²SCAN relaxation (12 atoms, 49 k-points, 5 steps): 7 s on 4 vCPUs (AMD EPYC).", "r²SCAN single point with band energies, 6 runs (12 atoms, 49 k-points): from 5 s (bands at 7 k-points) to 9 s (bands at 50 k-points) on 4 vCPUs (AMD EPYC), summing to 40 s.", "r²SCAN+SOC single point with band energies (12 atoms, 25 k-points, bands at 9 k-points): 16 s on 4 vCPUs (AMD EPYC).", "r²SCAN+SOC single point with band energies (12 atoms, 25 k-points, with a search for the band edges over many further k-points): 11 s on 16 vCPUs (Intel Xeon).", "Together these used 10 vCPU-minutes."]}}